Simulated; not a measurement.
{"formula": "Sr2CoTaO6", "space_group": "Fm-3m", "property": "Bader charges", "method": {"name": "r²SCAN+U (U = 2.3 eV on Co), with Bader's analysis of the density", "program": "our DFT code", "known_error": "In our tests on over 100 crystals, our DFT code's and VASP's mean charges of an element differed by 0.01 e in the median, and by about 0.3 e at most, in perchlorates, where our DFT code's match a calculation with all the electrons."}, "notes": ["A Bader charge is not an oxidation state: in a salt it's usually smaller, and in an alloy it also counts how the atoms share the space.", "Our own script averages the atoms' charges, and gives any maximum of the density on a bond between two like atoms of a non-metal or metalloid to those atoms.", "The values leave out spin–orbit coupling.", "The remaining notes are on the crystal's structure and ground state.", "In a compound of low-spin Fe, Co or Ni without moments, the gap in r²SCAN+U can be too wide as well as too narrow."], "values": {"mean_charges_e": {"Sr": 1.63, "Co": 1.59, "Ta": 2.94, "O": -1.3}, "mean_basin_volumes_Å3": {"Sr": 15.2, "Co": 7.0, "Ta": 8.7, "O": 11.9}}, "structure": {"cell": {"a": 7.773}, "sites": [["Sr", "8c", 0.25, 0.25, 0.25], ["Co", "4a", 0, 0, 0], ["Ta", "4b", 0.5, 0.5, 0.5], ["O", "24e", 0.2464, 0, 0]], "relaxed_in": "r²SCAN+U (U = 2.3 eV on Co)", "starting_structure": "a calculated one from the Open Quantum Materials Database"}, "ground_state": {"method": "r²SCAN+U", "program": "our DFT code", "energy_above_hull_meV_per_atom": 0, "magnetic_order": "none"}, "run_times": {"this_property": ["Our DFT code, r²SCAN+U single point with Bader charges (10 atoms, 7×7×7 k-mesh): 9 s on 4 vCPUs (AMD EPYC)."]}}